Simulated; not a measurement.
{"formula": "SnIrSe3", "space_group": "P2_1/m", "property": "Mössbauer parameters", "of": {"nucleus": "193Ir"}, "method": {"name": "r²SCAN+rVV10", "program": "dft", "known_error": "These runs use's own PAW data, which differ from the ground state's."}, "notes": ["Spin–orbit coupling is left out, which can move the gradients at and beside Sn and Ir. In our tests it moved some heavy elements' by next to nothing, and Bi's in Bi₂Se₃ by over half."], "values": {"sites": {"Ir": {"isomer_shift_mm_per_s": -0.81, "quadrupole_splitting_mm_per_s": 1.34, "Vzz_1e21_V_per_m2": 8.44, "asymmetry": 0.45, "Vzz_axis": "at 42° to its shortest bond (to Se)"}}}, "structure": {"cell": {"a": 6.695, "b": 3.798, "c": 9.037, "beta": 91.64}, "sites": [["Sn", "2e", 0.0813, 0.25, 0.2005], ["Ir", "2e", 0.4202, 0.25, 0.8243], ["Se", "2e", 0.1152, 0.25, 0.6574], ["Se", "2e", 0.4455, 0.25, 0.3249], ["Se", "2e", 0.6993, 0.25, 0.0174]], "relaxed_in": "r²SCAN+rVV10", "starting_structure": "a calculated one from the Alexandria database"}, "ground_state": {"method": "r²SCAN+rVV10", "program": "dft", "energy_above_hull_meV_per_atom": 101, "magnetic_order": "none"}, "notes_on_the_results": {"notes": ["The parameters are for atoms at rest. Velocities are for the γ ray of 73 keV. The splitting has the sign of eQVzz, for the ground level's tabulated quadrupole moment Q of +751 mb (Stone, IAEA, INDC(NDS)-0833, 2021).", "By Löwdin's projections in the DFT code, Ir's d orbitals hold 7.93 electrons, and dxy + dx²−y² − (dxz + dyz)/2 − dz² is −0.01, with z along the axis of Vzz. These counts move charge from anions to cations, so they compare only between sites with like neighbours, and to about 0.03 electron. A positive imbalance makes Vzz more positive, but uneven p orbitals, which aren't counted, often outweigh it.", "The isomer shift is against Ir metal, from the density at the nucleus by a straight line that is fitted to the measured shifts of 7 sites. So few sites make the known error itself unsure, and five of them are complex ions, which we calculated in salts of our own choice."]}, "run_times": {"this_property": ["r²SCAN+rVV10 single point with electric field gradients (10 atoms, 1,716 k-points): 79 s on 16 vCPUs (Intel Xeon).", "r²SCAN+rVV10 single point with electric field gradients on a coarser k-mesh as a check (10 atoms, 840 k-points): 2.0 min on 4 vCPUs (Intel Xeon).", "r²SCAN+rVV10 single point (10 atoms, 400 k-points): 35 s on 16 vCPUs (Intel Xeon).", "Together these used 38 vCPU-minutes."]}}